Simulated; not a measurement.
{"subject": "A step of wet etching: the Si–Si bond of SiH(SiH₃)₂–SiH₃, attacked in water by HO₂⁻, as an oxidant, with 6 further water molecules", "context": "The cluster is a free molecule that stands for one site of silicon, with no lattice to hold it. The etchant is met in the SC-1 clean. Clusters and etchants are crossed systematically, so this needn't be a workable etch, and one step's rate isn't a film's etch rate.", "cluster_smiles": "[SiH3][SiH:1]([SiH3])[SiH3:2]", "etchant_smiles": "[O-:3][OH:4]", "numbered_atoms": "1 is the centre, 2 leaves it, and 3 or an atom like it attacks, and parts from 4. Protons on N, O, S and halogens are free to move, so the names are of the starting forms.", "total_charge": -1, "method": {"search": "A learned potential (OrbMol-v2), with a correction for the solvent that we fitted to DFT, searched at random for the complexes, intermediates and saddles, with protons passing directly or by way of the other molecules. It kept only paths on which the named etchant breaks the named bond, though a water may bind the centre too, and which leave the cluster's other bonds whole. So an attack by another of the molecules, on another bond or on a capping group may be faster. Most of that search ran on a quicker network that we taught to copy the potential, which then refined the lowest. All structures are closed shells, so no path by way of radicals, or of the solid's own electrons and holes, was searched.", "structures_and_vibrations": "B3LYP-D4 in PySCF, in a C-PCM continuum of water with SMD's radii (but at least 2 Å for metals), then converged the lowest candidates, followed each saddle downhill to both its ends by relaxations in short steps, and gave the vibrations, by differences of its forces. Its basis is def2-SVP on H to F, and def2-TZVP on heavier atoms without the main groups' f functions, with diffuse functions on N, chalcogens and halogens. Every structure, vibration and energy here is from DFT or beyond. ", "energies": "Final energies are single points by PySCF, in the def2-TZVPD basis with density fitting, in SMD's continuum of water at 25 °C, with SMD18's radii for Br and I and at least 2 Å for each metal. Elements past Kr have def2's scalar-relativistic core potentials, and there is no other relativity, no spin–orbit coupling and no counterpoise correction. The second continuum is C-PCM, with 1.2 times the van der Waals radii (1.32 Å for H, and at least 2.4 Å for metals) and no surface tensions. The values in a vacuum are on the same structures. There most ions with two or more negative charges don't bind their last electrons, which only the basis holds in. CCSD(T) is a composite estimate of its basis limit in a vacuum, with ωB97M-V's solvation energy added: Hartree–Fock in quadruple zeta, MP2's correlation extrapolated from triple and quadruple zeta (both by PySCF), and Psi4's DLPNO-CCSD(T) less its local MP2 in triple zeta, with its normal cut-offs, but for a tight one on pairs and looser ones on triples. The bases are jun-cc-pV(n+d)Z for H, B to F and Al to Cl, cc-pwCVnZ for the d block, and aug-cc-pwCVnZ less its highest diffuse shell for the heavier p block, with core potentials from Cu on. The d block's outer cores and the heavier p block's d shells are correlated, and other cores are frozen. On 14 small reactions of ours, the local approximation was 0.014 eV (0.6% of their mean size) from canonical CCSD(T) on average, and at most 0.04 eV (3%), and bound every complex a little too weakly.", "charges_and_bond_orders": "Charges, Wiberg's bond orders (both in intrinsic atomic orbitals) and frontier levels are ωB97M-V's in SMD. Atoms are numbered by their lines in that point's own structure, and angles are in degrees.", "free_energies": "A free energy adds to each method's energy the zero-point and thermal terms of a rigid rotor and harmonic oscillator, with Grimme's free-rotor entropy for soft modes, at 1 mol/L. Each state is the lowest arrangement that was found for it, with no symmetry number or entropy of conformers, so values are for one bond. Changes of conformer and of hydrogen bonds, the moves of protons away from an intermediate's centre or within the reactants' and products' complexes, and a metal's uptake of water are all taken to be fast.", "barriers_and_rates": "The barrier is the largest rise in free energy along the path, from the separate reactants, their complex, or any intermediate that is reached before that rise's top. B3LYP-D4, with estimated thermal terms, judges which minima off the path are so reached. But where such a minimum seemed deep enough to raise the barrier, and its way in lay within about 30 kJ/mol of that top, ωB97M-V at 25 °C settles it for all methods. Every method's barrier is along the path that is lowest by ωB97M-V, which needn't be its own lowest. Rates are Eyring's, with no tunnelling or recrossing. The continuum is that of pure water at 25 °C at every temperature, which is a rough stand-in for a hot or concentrated bath, and its own entropy is counted in the energy. Bringing molecules together costs a gas's entropy here, so a barrier from the separate reactants probably grows too fast with temperature, by roughly 15 kJ/mol in 100 K, and these rates give no reliable activation energy."}, "known_errors": "These calculations missed their check against measurements, in every method. On 31 measured rates of molecules in water, ωB97M-V's barriers are 13 kJ/mol (17%) off on average, which is over a hundredfold in rate. It orders 49 of 53 clearly different pairs of molecules' rates rightly, but its differences are about as far off as the measured ones are large. Against 19 etch rates of Si, Ge and their compounds, each taken as one site's barrier, it's 27 kJ/mol (30%) off, and orders only 16 of 21 clear pairs rightly, so it doesn't predict selectivities. Its 22 activation energies are 30 kJ/mol (51%) too low on average. No molecule tested an oxidation, fluoride's attack on Si, or any bond of Si or Ge but Si–O, and nothing tested HfO₂, ZrO₂, a low-k film or any III–V compound but AlN. For Si–Si and Si–H bonds, ωB97M-V's barriers are 4 kJ/mol (5%) off on average against five etch rates of silicon, in baths with no oxidant. In our oxidations by peroxides, ωB97M-V is on average 14 kJ/mol (about 12% of the barrier) above CCSD(T) at 100 highest saddles whose O–O is over 1.7 Å, by up to 49, but on average level with it at 292 shorter ones. So a barrier with a long O–O is probably too high, and its choice between two mechanisms with unlike O–O lengths is unreliable. The products' complex is the lowest oxidised form that was found, which may lie further steps beyond the last saddle. In our own tests, three new searches in place of the one, with an earlier and less thorough way of following them up, moved 102 barriers by 4 kJ/mol (6%) on average, 13 of them by over 10, and by at most 26. Converging and vibrating the structures again in a triple-zeta basis on every atom moved 21 smaller cases' barriers by 1.2 kJ/mol (1.4%) on average, and by at most 4. The forces leave out the grid's response. Adding it, on a finer grid, moved 34 structures' free energies by 0.3 kJ/mol on average (0.4% of a typical barrier), and by at most 3.", "separate_reactants": {"about": "The zero of every level is the cluster alone at 1 mol/L, and the etchant together with its waters at 1 mol/L, each in the continuum. The etchant's waters are arranged as in a further search, for forms with fewer hydrogen bonds, whose softer vibrations lower the free energy. ", "cluster": {"centre": "Si2", "centre's_charge": -0.0, "centre's_neighbours": [{"atoms": "Si2–Si4", "group": "SiH₃, which leaves", "length_ang": 2.346, "bond_order": 1.0, "charge": 0.41}, {"atoms": "Si2–Si1", "group": "SiH₃", "length_ang": 2.346, "bond_order": 1.0, "charge": 0.41, "angle_from_the_leaving_atom": 110}, {"atoms": "Si2–Si3", "group": "SiH₃", "length_ang": 2.346, "bond_order": 1.0, "charge": 0.41, "angle_from_the_leaving_atom": 110}, {"atoms": "Si2–H8", "group": "H", "length_ang": 1.491, "bond_order": 0.96, "charge": -0.09, "angle_from_the_leaving_atom": 109}], "highest_filled_eV": -9.767, "lowest_empty_eV": 1.078}, "etchant_with_its_waters": {"molecules": "HO₂⁻ + 6 H₂O", "highest_filled_eV": -8.924}}, "mechanism": "oxidation in several steps", "lowest_path_found": [{"point": "the reactants' complex", "molecules": "Si₄H₁₀ + HO₂⁻ + 6 H₂O", "free_energy_at_25_C_kJ_per_mol": {"PBE0-D3(BJ)": 45.9, "ωB97M-V in C-PCM": 34.6}, "energy_without_thermal_terms_by_ωB97M-V_kJ_per_mol": -36.7, "centre": "Si2", "centre's_charge": 0.02, "centre's_neighbours": [{"atoms": "Si2–Si4", "group": "SiH₃, which leaves", "length_ang": 2.339, "bond_order": 1.0, "charge": 0.43}, {"atoms": "Si2–Si1", "group": "SiH₃", "length_ang": 2.346, "bond_order": 1.0, "charge": 0.41, "angle_from_the_leaving_atom": 111}, {"atoms": "Si2–Si3", "group": "SiH₃", "length_ang": 2.34, "bond_order": 1.0, "charge": 0.42, "angle_from_the_leaving_atom": 111}, {"atoms": "Si2–H16", "group": "H", "length_ang": 1.498, "bond_order": 0.94, "charge": -0.12, "angle_from_the_leaving_atom": 109}]}, {"point": "saddle 1", "what": "Between the two ends of its descents, Si4–O5 forms.", "unstable_mode_per_cm": "34i", "that_mode_mostly_changes": ["Si4–O5"], "free_energy_at_25_C_kJ_per_mol": {"PBE0-D3(BJ)": 50.1, "r²SCAN-D4": 48.4, "ωB97M-V in C-PCM": 39.2}, "energy_without_thermal_terms_by_ωB97M-V_kJ_per_mol": -32.9, "centre": "Si2", "centre's_charge": 0.01, "centre's_neighbours": [{"atoms": "Si2–Si4", "group": "SiH₃(O), which leaves", "length_ang": 2.34, "bond_order": 0.98, "charge": 0.46}, {"atoms": "Si2–Si1", "group": "SiH₃", "length_ang": 2.346, "bond_order": 1.0, "charge": 0.41, "angle_from_the_leaving_atom": 109}, {"atoms": "Si2–Si3", "group": "SiH₃", "length_ang": 2.345, "bond_order": 1.0, "charge": 0.41, "angle_from_the_leaving_atom": 118}, {"atoms": "Si2–H16", "group": "H", "length_ang": 1.497, "bond_order": 0.94, "charge": -0.12, "angle_from_the_leaving_atom": 110}], "other_changing_bonds": [{"atoms": "Si4–O5", "length_ang": 2.436, "bond_order": 0.13}]}, {"point": "intermediate 1", "what": "an intermediate with the bond whole", "molecules": "Si₄H₁₁O₂⁻ + 6 H₂O", "free_energy_at_25_C_kJ_per_mol": {"PBE0-D3(BJ)": 37.7, "r²SCAN-D4": 33.5, "ωB97M-V in C-PCM": 23.9}, "energy_without_thermal_terms_by_ωB97M-V_kJ_per_mol": -47.4, "centre": "Si2", "centre's_charge": -0.03, "centre's_neighbours": [{"atoms": "Si2–Si4", "group": "SiH₃(O), which leaves", "length_ang": 2.356, "bond_order": 0.94, "charge": 0.54}, {"atoms": "Si2–Si1", "group": "SiH₃", "length_ang": 2.344, "bond_order": 1.0, "charge": 0.4, "angle_from_the_leaving_atom": 111}, {"atoms": "Si2–Si3", "group": "SiH₃", "length_ang": 2.345, "bond_order": 1.0, "charge": 0.39, "angle_from_the_leaving_atom": 107}, {"atoms": "Si2–H16", "group": "H", "length_ang": 1.493, "bond_order": 0.94, "charge": -0.12, "angle_from_the_leaving_atom": 118}]}, {"point": "saddle 2", "what": "Between the two ends of its descents, Si2–O5 forms, Si4–O6 forms, Si2–Si4 breaks and O5–O6 breaks.", "unstable_mode_per_cm": "540i", "that_mode_mostly_changes": ["O5–O6", "Si2–O5"], "free_energy_at_25_C_kJ_per_mol": {"PBE0-D3(BJ)": 63.1, "r²SCAN-D4": 30.0, "ωB97M-V in C-PCM": 60.1}, "energy_without_thermal_terms_by_ωB97M-V_kJ_per_mol": -3.7, "centre": "Si2", "centre's_charge": -0.04, "centre's_neighbours": [{"atoms": "Si2–Si4", "group": "SiH₃(O), which leaves", "length_ang": 2.496, "bond_order": 0.64, "charge": 0.7}, {"atoms": "Si2–Si1", "group": "SiH₃", "length_ang": 2.345, "bond_order": 0.99, "charge": 0.39, "angle_from_the_leaving_atom": 103}, {"atoms": "Si2–Si3", "group": "SiH₃", "length_ang": 2.344, "bond_order": 0.99, "charge": 0.39, "angle_from_the_leaving_atom": 105}, {"atoms": "Si2–O5", "group": "O(O)(Si)", "length_ang": 2.556, "bond_order": 0.19, "charge": -0.58, "hydrogen_bonds_accepted": 2, "angle_from_the_leaving_atom": 41}, {"atoms": "Si2–H16", "group": "H", "length_ang": 1.492, "bond_order": 0.93, "charge": -0.12, "angle_from_the_leaving_atom": 128}], "other_changing_bonds": [{"atoms": "Si4–O6", "length_ang": 2.871, "bond_order": 0.06}, {"atoms": "O5–O6", "length_ang": 1.687, "bond_order": 0.75}]}, {"point": "the products' complex", "molecules": "Si₃H₈O + SiH₃O⁻ + 6 H₂O", "free_energy_at_25_C_kJ_per_mol": {"PBE0-D3(BJ)": -450.2, "r²SCAN-D4": -459.2, "ωB97M-V in C-PCM": -476.7}, "energy_without_thermal_terms_by_ωB97M-V_kJ_per_mol": -537.2, "centre": "Si2", "centre's_charge": 0.68, "centre's_neighbours": [{"atoms": "Si2–Si4", "group": "SiH₃(O), which leaves", "length_ang": 4.297, "bond_order": 0, "charge": 1.0}, {"atoms": "Si2–Si1", "group": "SiH₃", "length_ang": 2.355, "bond_order": 0.96, "charge": 0.34}, {"atoms": "Si2–Si3", "group": "SiH₃", "length_ang": 2.354, "bond_order": 0.97, "charge": 0.35}, {"atoms": "Si2–O6", "group": "OH", "length_ang": 1.661, "bond_order": 0.76, "charge": -0.89, "hydrogen_bonds_accepted": 2}, {"atoms": "Si2–H16", "group": "H", "length_ang": 1.49, "bond_order": 0.92, "charge": -0.15}], "imaginary_modes_counted_as_real_per_cm": ["10i"]}], "barrier": {"at_25_C_kJ_per_mol": {"ωB97M-V": 73.2, "PBE0-D3(BJ)": 63.1, "r²SCAN-D4": 48.4, "LC-ωPBE-D3(BJ)": 107.5, "ωB97M-V in C-PCM": 60.1}, "range_over_the_methods_kJ_per_mol": 59.1, "that_range_as_percent_of_ωB97M-V's_barrier": 81, "by_ωB97M-V_it_runs": "from the separate reactants to saddle 2", "its_parts_by_ωB97M-V_kJ_per_mol": {"energy_in_a_vacuum": -100.9, "the_continuum": 97.2, "zero_point_energy": 14.8, "thermal_enthalpy": -5.2, "minus_T_times_entropy": 67.3}, "the_same_rise_by_the_structures'_B3LYP-D4_kJ_per_mol": 74.1}, "rates": [{"celsius": 25, "barrier_by_ωB97M-V_kJ_per_mol": 73.2, "log10_of_the_rate_per_second_with_1_mol_per_L_of_etchant": {"ωB97M-V": 0.0, "PBE0-D3(BJ)": 1.7, "r²SCAN-D4": 4.3, "LC-ωPBE-D3(BJ)": -6.0, "ωB97M-V in C-PCM": 2.3}, "log10_of_the_dilute_rate_constant_from_the_separate_reactants_by_ωB97M-V_L_per_mol_s": 0.0}, {"celsius": 80, "barrier_by_ωB97M-V_kJ_per_mol": 85.1, "log10_of_the_rate_per_second_with_1_mol_per_L_of_etchant": {"ωB97M-V": 0.3, "PBE0-D3(BJ)": 1.8, "r²SCAN-D4": 3.8, "LC-ωPBE-D3(BJ)": -4.8, "ωB97M-V in C-PCM": 2.2}}], "other_minima": [{"point": "intermediate 2", "what": "an adduct", "molecules": "Si₄H₁₁O₂⁻ + 6 H₂O", "free_energy_at_25_C_kJ_per_mol": {"ωB97M-V": 40.3, "PBE0-D3(BJ)": 45.4, "r²SCAN-D4": 40.6, "ωB97M-V in C-PCM": 25.3}, "energy_without_thermal_terms_by_ωB97M-V_kJ_per_mol": -34.8, "centre": "Si2", "centre's_charge": 0.22, "centre's_neighbours": [{"atoms": "Si2–Si4", "group": "SiH₃, which leaves", "length_ang": 2.342, "bond_order": 0.97, "charge": 0.37}, {"atoms": "Si2–Si1", "group": "SiH₃", "length_ang": 2.352, "bond_order": 0.95, "charge": 0.36, "angle_from_the_leaving_atom": 119}, {"atoms": "Si2–Si3", "group": "SiH₃", "length_ang": 2.343, "bond_order": 0.96, "charge": 0.37, "angle_from_the_leaving_atom": 120}, {"atoms": "Si2–O5", "group": "O(O)", "length_ang": 1.957, "bond_order": 0.31, "charge": -0.53, "hydrogen_bonds_accepted": 2, "angle_from_the_leaving_atom": 94}, {"atoms": "Si2–H16", "group": "H", "length_ang": 1.584, "bond_order": 0.72, "charge": -0.27, "angle_from_the_leaving_atom": 89}]}], "net_reaction": {"about": "That bond's reaction with the neutral reagent, between separate molecules in the continuum with no explicit water, each at 1 mol/L but for water, which is pure. The path's own products may differ from these, as by taking up water. Against eight measured equilibria, ωB97M-V's net reactions are 28 kJ/mol (109%) too favourable for the four in which HF replaces a borate's OH, and 6 (47%) off on average for the rest.", "smiles": "OO + [SiH3][SiH]([SiH3])[SiH3] >> O + [SiH3]O[SiH]([SiH3])[SiH3]", "free_energy_at_25_C_kJ_per_mol": {"ωB97M-V": -477.9, "PBE0-D3(BJ)": -451.6, "r²SCAN-D4": -464.6, "CCSD(T)": -485.8, "ωB97M-V in C-PCM": -480.0}, "energy_without_thermal_terms_by_ωB97M-V_kJ_per_mol": -492.1}, "other_saddles_or_held_points": {"about": "These are the structures' own B3LYP-D4 energies, with no thermal terms, above the reactants' complex. None is on the paths above.", "list": [{"between": ["the reactants' complex", "intermediate 2"], "is_a_saddle": true, "energy_kJ_per_mol": 13.0, "changing_bonds_ang": ["Si–O 2.23"]}, {"between": ["the products' complex", "intermediate 2"], "is_a_saddle": true, "energy_kJ_per_mol": 39.3, "changing_bonds_ang": ["Si–Si 2.47", "Si–O 2.46", "O–O 1.66"]}]}, "starts_in_the_search": 8213, "series": ["Si–SiH₃, with H or SiH₃ on the centre, in which what changes is the number of SiH₃ groups on the centre", "SiH–SiH₃, with SiH₃ or GeH₃ on the centre, in which what changes is the number of GeH₃ groups on the centre", "MH with three M′H₃ groups, one of which leaves, in which what changes is the elements M and M′", "SiH–SiH₃, with SiH₃ or OSiH₃ on the centre, in which what changes is the number of OSiH₃ groups on the centre", "SiH(SiH₃)₂–SiH₃ with each etchant"], "structures_ang": {"the separate cluster": ["Si -0.854 -2.035 -0.219", "Si -0.554 0.232 0.304", "Si -0.176 1.452 -1.663", "Si 1.281 0.477 1.745", "H 0.366 -2.557 -0.890", "H -1.093 -2.835 1.012", "H -2.010 -2.222 -1.136", "H -1.780 0.748 0.977", "H 1.048 0.942 -2.337", "H 0.017 2.896 -1.365", "H -1.322 1.314 -2.602", "H 1.491 1.907 2.096", "H 1.077 -0.292 3.001", "H 2.510 -0.028 1.078"], "the reactants' complex": ["Si 1.625 -2.326 1.658", "Si 1.568 -0.293 2.826", "Si -0.628 0.376 3.282", "Si 2.733 1.375 1.671", "O 0.275 0.419 0.281", "O -0.378 1.682 -0.062", "O -1.944 0.138 -3.685", "O -0.162 2.127 -2.827", "O 1.592 -0.059 -1.950", "O -1.609 -1.242 -0.199", "O -0.359 -1.923 -2.601", "O -3.544 0.240 -1.388", "H 1.523 -2.138 0.191", "H 2.903 -3.039 1.938", "H 0.513 -3.217 2.089", "H 2.260 -0.554 4.129", "H -0.891 0.336 4.751", "H -0.884 1.769 2.837", "H -1.625 -0.523 2.645", "H 3.851 1.909 2.504", "H 1.864 2.543 1.360", "H 3.342 0.873 0.415", "H 0.116 2.328 0.473", "H -1.391 -0.633 -3.417", "H -2.587 0.223 -2.944", "H -0.804 1.470 -3.185", "H -0.252 2.040 -1.852", "H 1.144 0.109 -1.058", "H 1.257 0.679 -2.493", "H -0.858 -0.582 0.052", "H -1.826 -1.726 0.611", "H -0.846 -1.877 -1.748", "H 0.418 -1.334 -2.438", "H -3.513 1.124 -0.991", "H -2.880 -0.292 -0.876"], "saddle 1": ["Si 1.420 -2.484 2.670", "Si 1.346 -0.156 2.952", "Si -0.895 0.520 3.091", "Si 2.685 0.856 1.321", "O 0.706 0.436 -0.035", "O -0.183 1.588 0.029", "O -2.327 0.357 -3.508", "O -0.744 2.476 -2.589", "O 1.559 0.664 -2.532", "O -0.944 -1.485 -0.550", "O -0.168 -1.425 -3.225", "O -3.336 -0.267 -0.965", "H 0.646 -3.186 3.731", "H 0.855 -2.886 1.355", "H 2.824 -2.978 2.729", "H 1.933 0.090 4.307", "H -1.746 -0.093 2.042", "H -1.426 0.076 4.411", "H -1.045 1.998 3.034", "H 2.271 2.216 0.875", "H 3.168 -0.047 0.248", "H 3.958 1.163 2.077", "H 0.394 2.281 0.403", "H -1.592 -0.300 -3.520", "H -2.783 0.173 -2.654", "H -1.336 1.779 -2.956", "H -0.597 2.199 -1.657", "H 1.300 0.563 -1.563", "H 0.969 1.383 -2.831", "H -0.285 -0.753 -0.279", "H -0.846 -2.191 0.105", "H -0.449 -1.633 -2.305", "H 0.520 -0.730 -3.087", "H -3.361 0.521 -0.401", "H -2.492 -0.727 -0.721"], "intermediate 1": ["Si 1.377 -0.105 4.528", "Si 0.343 -0.676 2.503", "Si -0.623 -2.789 2.822", "Si 1.933 -0.898 0.779", "O 0.768 0.004 -0.513", "O 0.568 1.411 -0.204", "O -1.958 2.270 -2.934", "O 0.785 2.795 -2.565", "O 1.207 0.018 -3.189", "O -1.673 -1.119 -0.824", "O -2.160 1.582 -0.242", "O -1.529 -0.432 -3.548", "H 2.389 -1.128 4.906", "H 2.080 1.206 4.439", "H 0.402 -0.008 5.651", "H -0.786 0.276 2.284", "H 0.431 -3.819 3.032", "H -1.540 -2.844 3.995", "H -1.413 -3.197 1.624", "H 2.930 0.198 0.580", "H 1.771 -1.989 -0.240", "H 2.850 -1.743 1.713", "H 0.804 2.375 -1.669", "H -2.188 1.890 -1.180", "H -1.877 1.332 -3.229", "H -1.027 2.578 -2.881", "H 1.221 3.654 -2.468", "H 1.110 -0.052 -2.202", "H 1.248 0.983 -3.327", "H -0.747 -0.789 -0.665", "H -1.745 -1.958 -0.345", "H -0.422 1.484 -0.120", "H -2.268 0.611 -0.315", "H -0.548 -0.323 -3.542", "H -1.712 -0.799 -2.656"], "saddle 2": ["Si 2.160 3.063 -2.031", "Si 1.534 1.719 -0.213", "Si 2.762 2.408 1.662", "Si -0.803 2.459 0.255", "O -0.809 0.716 -0.022", "O -2.361 0.059 0.033", "O -0.078 -1.015 -2.112", "O -2.700 -1.982 -1.787", "O -1.732 -3.885 0.066", "O -2.120 -1.987 2.108", "O 0.410 -1.135 1.722", "O 0.869 -2.905 -0.394", "H 1.502 2.597 -3.284", "H 1.761 4.479 -1.811", "H 3.631 3.044 -2.270", "H 2.004 0.341 -0.540", "H 4.233 2.318 1.434", "H 2.450 3.819 2.012", "H 2.447 1.567 2.850", "H -0.107 3.820 0.429", "H -1.730 2.854 -0.850", "H -1.496 2.440 1.581", "H -2.284 -0.479 0.848", "H -0.261 -0.324 -1.436", "H -0.961 -1.428 -2.238", "H -2.435 -2.737 -1.214", "H -2.654 -1.210 -1.169", "H -1.954 -3.333 0.847", "H -0.784 -3.689 -0.096", "H -2.416 -2.076 3.026", "H -1.161 -1.735 2.149", "H 0.049 -0.412 1.161", "H 0.712 -1.800 1.065", "H 1.691 -3.328 -0.682", "H 0.634 -2.243 -1.097"], "the products' complex": ["Si -0.691 -2.716 -2.759", "Si 0.698 -2.056 -0.976", "Si 2.682 -1.108 -1.817", "Si 0.050 2.133 -1.682", "O 0.337 1.415 -0.259", "O -0.097 -1.009 0.039", "O 0.197 -1.309 2.816", "O -3.283 0.746 2.185", "O -2.806 -1.132 0.253", "O -1.011 2.339 1.906", "O 1.053 1.302 3.416", "O 2.595 1.679 1.114", "H 0.043 -3.642 -3.664", "H -1.123 -1.534 -3.552", "H -1.911 -3.414 -2.270", "H 1.058 -3.271 -0.191", "H 2.396 0.058 -2.693", "H 3.580 -0.657 -0.719", "H 3.406 -2.127 -2.624", "H -1.020 3.172 -1.579", "H 1.260 2.817 -2.225", "H -0.397 1.154 -2.717", "H -3.148 -0.862 -0.612", "H 0.081 -1.234 1.845", "H 0.517 -0.418 3.085", "H -4.095 1.223 1.959", "H -3.172 0.072 1.468", "H -1.821 -1.096 0.159", "H 1.778 1.579 0.542", "H -0.563 2.009 1.082", "H -1.826 1.794 1.995", "H 0.253 1.712 3.005", "H 1.728 1.403 2.705", "H 3.175 0.948 0.854", "H 0.078 0.031 -0.092"], "intermediate 2": ["Si 2.882 1.466 -0.298", "Si 0.706 2.244 -0.733", "Si -0.512 3.368 0.923", "Si -0.156 2.027 -2.900", "O 0.056 0.487 -0.167", "O -1.396 0.399 -0.265", "O -2.129 -0.790 2.117", "O -1.560 -3.328 1.352", "O 0.624 -0.205 2.412", "O 1.189 -2.761 1.397", "O 0.744 -1.824 -1.228", "O -1.684 -3.071 -1.424", "H 3.044 0.077 0.218", "H 3.694 1.554 -1.548", "H 3.540 2.368 0.693", "H 1.341 3.632 -1.158", "H -1.316 2.549 1.874", "H 0.426 4.178 1.757", "H -1.452 4.352 0.306", "H 0.943 2.204 -3.896", "H -0.826 0.738 -3.238", "H -1.143 3.110 -3.191", "H -1.657 0.039 0.620", "H -2.025 -1.750 1.877", "H -3.034 -0.688 2.446", "H -0.582 -3.233 1.444", "H -1.697 -3.305 0.376", "H 0.500 0.113 1.482", "H -0.298 -0.365 2.687", "H 1.080 -1.890 1.846", "H 1.182 -2.526 0.444", "H 0.531 -0.901 -0.896", "H 1.366 -1.710 -1.961", "H -1.587 -3.911 -1.897", "H -0.793 -2.645 -1.469"]}, "run_times": ["search by a learned potential (OrbMol-v2) plus a model of solvation (35 atoms): 934 s on 32 vCPUs (AMD EPYC).", "convergence of saddles, with the descents to their ends, by B3LYP-D4 in C-PCM water, in PySCF, 4 runs (35 atoms): 1,055 to 1,875 s each on 16 vCPUs (AMD EPYC, Intel Xeon).", "relaxation of the lowest candidates by B3LYP-D4 in C-PCM water, in PySCF, 4 runs (35 atoms): 517 to 895 s each on 16 vCPUs (AMD EPYC, Intel Xeon).", "vibrations by B3LYP-D4 in C-PCM water, in PySCF, 6 runs (35 atoms): 968 to 1,474 s each on 32 vCPUs (AMD EPYC).", "def2-TZVPD single points in PySCF, in four functionals in SMD water, and in ωB97M-V also in C-PCM and a vacuum, 8 runs (35 atoms): 870 to 1,663 s each on 8 vCPUs (AMD EPYC).", "search by a learned potential (OrbMol-v2) plus a model of solvation, 3 runs (14 to 21 atoms): 27 to 917 s each on 16 vCPUs (AMD EPYC).", "relaxation of the lowest candidates by B3LYP-D4 in C-PCM water, in PySCF, 5 runs (3 to 21 atoms): 17 to 841 s each on 4 vCPUs (AMD EPYC).", "vibrations by B3LYP-D4 in C-PCM water, in PySCF, 3 runs (14 to 21 atoms): 98 to 324 s each on 16 vCPUs (AMD EPYC, Intel Xeon).", "search by a learned potential (OrbMol-v2) plus a model of solvation, 2 runs (3 to 4 atoms): 10 to 60 s each on 4 vCPUs (AMD EPYC).", "vibrations by B3LYP-D4 in C-PCM water, in PySCF, 2 runs (3 to 4 atoms): 7 to 13 s each on 4 vCPUs (AMD EPYC).", "def2-TZVPD single points in PySCF, in four functionals in SMD water, and in ωB97M-V also in C-PCM and a vacuum, 5 runs (3 to 21 atoms): 18 to 374 s each on 4 vCPUs (AMD EPYC)."]}